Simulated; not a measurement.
{"formula": "C14H10F3NO", "space_group": "P-1", "property": "refractive index and optical absorption", "method": {"name": "r²SCAN+rVV10 by independent particles, moved to HSE06's gap, without excitons, local fields, phonons or spin–orbit coupling", "program": "dft", "known_error": "In our tests on three crystals of molecules or rare-gas atoms the refractive index was 6 to 9% too high, partly because their relaxed cells are denser than the measured ones."}, "notes": ["Local fields, which are strong in a molecule or a molecular ion, would lower the index most along its bonds, and can halve the birefringence, though they hardly changed a carbonate's.", "The onsets rest on HSE06's gap, which is too narrow in such crystals, and leave out excitons, which lower a real edge and so take back much of that error, or reverse it. In our two tests, that gap lay 0.3 and 0.4 eV above the measured edge of absorption.", "Coordinates of k are in the reciprocal axes of the conventional cell.", "The remaining notes are on the crystal's structure and ground state.", "In a crystal of molecules, the gap in r²SCAN+rVV10 was typically 35 to 45% narrower than by G₀W₀ in our tests."], "values": {"refractive_index_at_long_wavelengths": 1.8, "electronic_permittivity": 3.23, "refractive_index_at_589_nm": 1.86, "refractive_index_at_589_nm_by_polarisation": {"perpendicular to the ac plane": 1.6, "at 8° from a": 1.88, "at 16° from c": 2.06}, "birefringence_at_long_wavelengths": 0.388, "birefringence_at_589_nm": 0.461, "abbe_number": 17, "onset_of_direct_absorption_at_1_per_μm_eV": 3.95, "onset_above_band_gap_eV": 0.1, "onset_of_direct_absorption_at_10_per_μm_eV": 3.96, "direct_absorption_at_589_nm_per_μm": 0, "efficiency_of_an_ideal_solar_cell_0.5_μm_thick_by_direct_absorption_percent": 0.0}, "structure": {"cell": {"a": 5.397, "b": 7.358, "c": 14.038, "alpha": 75.99, "beta": 81.54, "gamma": 89.23}, "sites": [["C", "2i", 0.0573, 0.1619, 0.3362], ["C", "2i", 0.0546, 0.7674, 0.8287], ["C", "2i", 0.1117, 0.1592, 0.2369], ["C", "2i", 0.1662, 0.7617, 0.6288], ["C", "2i", 0.1836, 0.6526, 0.2446], ["C", "2i", 0.1941, 0.6569, 0.3421], ["C", "2i", 0.277, 0.6922, 0.7935], ["C", "2i", 0.335, 0.6889, 0.694], ["C", "2i", 0.3485, 0.7411, 0.0651], ["C", "2i", 0.3777, 0.7342, 0.1703], ["C", "2i", 0.4012, 0.7396, 0.3657], ["C", "2i", 0.403, 0.1832, 0.7091], ["C", "2i", 0.4252, 0.7465, 0.4693], ["C", "2i", 0.415, 0.1837, 0.8071], ["H", "2i", 0.0094, 0.7674, 0.9063], ["H", "2i", 0.0252, 0.5857, 0.2265], ["H", "2i", 0.0458, 0.7713, 0.4959], ["H", "2i", 0.0418, 0.593, 0.3993], ["H", "2i", 0.19, 0.11, 0.3868], ["H", "2i", 0.2861, 0.1006, 0.2106], ["H", "2i", 0.2436, 0.1192, 0.69], ["H", "2i", 0.2654, 0.1194, 0.8653], ["H", "2i", 0.408, 0.6342, 0.8439], ["H", "2i", 0.5071, 0.6289, 0.6676], ["O", "2i", 0.3683, 0.2525, 0.5033], ["N", "2i", 0.2033, 0.7542, 0.5285], ["F", "2i", 0.1682, 0.8632, 0.0351], ["F", "2i", 0.2763, 0.5744, 0.0532], ["F", "2i", 0.4413, 0.2037, 0.9993]], "relaxed_in": "r²SCAN+rVV10", "starting_structure": "a measured one from the Crystallography Open Database"}, "ground_state": {"method": "r²SCAN+rVV10", "program": "dft", "energy_above_hull_meV_per_atom": 246, "magnetic_order": "none"}, "notes_on_the_results": {"notes": ["Every transition is moved up by 0.74 eV, which makes the least direct gap 3.95 eV, as in HSE06. The band gap in HSE06 is 3.85 eV, and without phonons nothing is absorbed between the two.", "The transition across r²SCAN+rVV10's least direct gap, at the zone-boundary point k = (0.5, 0.5, 0.5), is weak: its Kane energy 2|p|²/m is 0.64 eV, as a mean over polarisations. That is summed over the 2 transitions within about 0.03 eV of the lowest. The first transition at that point whose mean Kane energy is 1 eV or more lies 0.10 eV higher. But absorption is strong just above that gap, so the transition across the least direct gap doesn't describe the edge.", "Some polarisation reaches 1 per μm at 3.95 eV, and each has done so by 4.43 eV. But they don't all reach it at once until 4.61 eV.", "Up to 11 eV, the mean ε₂, smoothed by 0.1 eV, has 6 peaks, of which the lowest in energy and the most prominent are 3.7 at 4.1 eV, 1.7 at 4.9 eV, 6.1 at 5.5 eV and 5.9 at 6.1 eV.", "The remaining notes are on the crystal's structure and ground state.", "Its volume ends 6% smaller than in the measured structure from which it began. The calculation leaves out thermal and zero-point expansion."]}, "run_times": {"this_property": ["HSE06 single point with band energies (58 atoms, 12 k-points, bands at 7 k-points): 35 s on 16 vCPUs (Intel Xeon).", "r²SCAN+rVV10 single point with independent-particle optics (58 atoms, 36 k-points, 18-point k-mesh for the optics, 232 bands, k·p interpolation between the k-points): 84 s on 16 vCPUs (Intel Xeon).", "r²SCAN+rVV10 single point with independent-particle optics (58 atoms, 36 k-points, 1 k-point for the optics, 80 empty bands): 21 s on 16 vCPUs (AMD EPYC).", "Together these used 37 vCPU-minutes."]}}